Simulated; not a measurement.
{"formula": "Y3BiO7", "space_group": "P-1", "property": "point defect", "of": {"defect": "Y on Bi's site", "site": ["Bi", "1b", 0, 0, 0.5]}, "method": {"name": "r²SCAN supercell at one k-point, searched from several starting structures in PBEsol, corrected for its size, and set against HSE06's band edges", "program": "VASP 6.6.1, with our DFT code for the band edges and the permittivity, and pydefect 0.10.1 for the correction", "known_error": "This sort of defect wasn't checked systematically, but donors' levels deeper than 0.1 eV were 0.4 eV from measured ones on average, and anion vacancies' 0.6 eV, and localised holes were up to 0.8 eV too deep; formation energies were 0.5 eV off for Schottky and Frenkel pairs, nearly all in halides, and a like calculation of neutral oxygen vacancies was 0.8 eV off."}, "notes": ["The remaining notes are on the crystal's structure and ground state.", "The gap in r²SCAN is typically 20 to 30% too narrow, by our tests."], "caution": "Some of these results are doubtful; see the notes after them.", "values": {"host_band_gap_eV": 3.05, "stable_charges": [0, -1, -2], "further_charges_may_be_stable": true, "transition_levels": [{"charges": "0/-1", "above_valence_band_eV": null, "below_conduction_band_eV": null}, {"charges": "-1/-2", "above_valence_band_eV": 1.07, "below_conduction_band_eV": 1.98, "kind": "hole localised at the defect"}], "formation_energy_with_fermi_level_at_valence_band_top_eV": {"0": null, "-1": 3.33, "-2": 4.41}, "formation_energy_with_fermi_level_in_mid_gap_eV": 1.36, "growth_for_these_energies": {"chemical_potentials_from_elements_at_0_K_eV": {"Y": -8.75, "Bi": -2.38}, "in_equilibrium_with": ["solid Y₂O₃ from the Materials Project", "solid Y₃Bi₅O₁₂ (structure by analogy)"]}, "unpaired_electrons": {"-1": 1, "-2": 0}, "capture_of_a_carrier": {"charge_before": -1, "captures": "electron", "zero_phonon_line_eV": 1.98, "relaxation_energy_eV": 1.22, "mean_phonon_energy_meV": 44, "huang_rhys_factor": 27.9, "classical_barrier_to_nonradiative_capture_eV": 0.12, "emission_peak_if_radiative_eV": 0.75, "emission_width_at_300_K_eV": 0.66}}, "structure": {"cell": {"a": 6.497, "b": 6.488, "c": 7.643, "alpha": 73.1, "beta": 89.69, "gamma": 81.3}, "sites": [["Y", "2i", 0.2651, 0.4768, 0.3869], ["Y", "2i", 0.271, 0.4629, 0.8827], ["Y", "2i", 0.462, 0.9944, 0.2516], ["Bi", "1a", 0, 0, 0], ["Bi", "1b", 0, 0, 0.5], ["O", "2i", 0.0672, 0.6517, 0.6206], ["O", "2i", 0.0741, 0.6708, 0.0366], ["O", "2i", 0.1209, 0.9013, 0.2754], ["O", "2i", 0.2964, 0.0712, 0.5145], ["O", "2i", 0.2996, 0.0759, 0.9517], ["O", "2i", 0.4436, 0.3515, 0.1671], ["O", "2i", 0.4545, 0.3624, 0.6555]], "relaxed_in": "r²SCAN", "starting_structure": "a guess, made by putting other elements into another crystal's structure, and relaxing or resizing it with learned potentials"}, "ground_state": {"method": "r²SCAN", "program": "our DFT code", "energy_above_hull_meV_per_atom": 0, "magnetic_order": "none"}, "notes_on_the_results": {"notes": ["Charges from 0 to −2 were calculated, in a supercell of 66 atoms whose images lie 9.9 Å apart. There, at one mean-value k-point, away from Γ, VASP relaxed ten defect structures with PBEsol, and then, with r²SCAN, the best at each charge that the defect held. A relaxation stops, often at its first step in the second functional, once it is predicted to gain under 4 meV more in the first or 8 meV in the second, and that gain is counted. One that runs out of steps may have up to 50 meV left. The size correction (after Kumagai and Oba) uses a static permittivity of 15 to 21 by axis. Of two sites it is on the one that is lowest at a charge of −2, by 0.60 eV in PBEsol. Its other charges were started only there, and on another site its levels may differ.", "Aligned by the mean electrostatic potential, HSE06's valence-band top lies 0.74 eV below r²SCAN's, and its conduction-band bottom 0.25 eV above r²SCAN's, whose gap is 2.05 eV with the supercell's settings. These values leave out spin–orbit coupling, which widens the ground state's gap by 0.04 eV. Unless it is said below, a deep level stays put while those edges move, so its depth changes by that edge's shift.", "The level (0/−1) isn't given: a further hole may well be held like the one before it, but this method can't show how deeply. At the level (−1/−2) the hole is localised on a single O (one with 4 Y neighbours). Its energy is taken from the orbital that it empties, in the distorted cell with that orbital filled, since r²SCAN would spread it out, and moves with the valence-band top from r²SCAN to HSE06. It isn't known whether the defect can turn positive.", "At a charge of −2, it has 6 O at 2.18 to 2.36 Å, where Bi had 6 O at 2.06 to 2.15 Å. At a charge of −1 the defect has the localised hole. 58% of its orbital is on one O, with 16% on another O nearby. The first O's 4 bonds to Y, of 2.27 to 2.36 Å, lengthen by between 0.07 and 0.21 Å.", "At a charge of 0 it or the atoms near it can rearrange, but the best such structure that was found misses being stable by 0.19 eV where it comes nearest: it has 6 O at 2.09 to 2.38 Å, where Bi had 6 O at 2.06 to 2.15 Å, and lies 0.3 Å off the site, and two O have formed a bond of 1.55 Å.", "By these energies the crystal can't form from O₂ at 1000 K and 1 bar (−1.10 eV for O), so the growth that needs the least of that gas is taken, whether or not it is the best.", "At a charge of −1 the defect can capture an electron from the conduction-band bottom, which frees 1.98 eV. The atoms then move, by 4.0 amu^½ Å in mass-weighted distance, and give 1.22 eV to phonons, so the emission peaks at 0.75 eV. Of that relaxation, 0.30 eV is the correction for the cell's size, mostly for the ions' polarisation beyond it. The motion and its forces are only those within the cell. By the forces that set off that motion, the phonons' mean energy is 44 meV, and so the Huang–Rhys factor is 28. That makes the band 0.55 eV wide at half its height in the cold, and 0.66 eV at 300 K. The two states' parabolas cross 0.12 eV up, which is the classical barrier to capture without light. Any error in HSE06's gap passes into these energies. Stiff modes rule the phonons' mean energy, so the Huang–Rhys factor is a lower bound. The electron is taken from its band's edge, though by this method it first traps itself in this crystal, by 0.64 eV, which would lower the zero-phonon line by as much. In our tests in GaN, this method's emission peaks were 0.15 to 0.9 eV too low.", "These further numbers aren't settled. By r²SCAN's own states, at 0 and −2, without the trapped one, (0/−2) lies 0.49 eV above the valence-band top.", "By this method a hole also traps itself in the perfect crystal, by 0.78 eV, so no more than the rest of its depth binds it to the defect.", "These numbers aren't settled, and are only for information. With the Fermi level at the valence-band top, the formation energy came out at 3.23 eV or less at a charge of 0. A bound isn't a run's energy, but that of the next charge with a weakly bound carrier added.", "With the Fermi level less than 0.85 eV below the conduction-band bottom its energy is below zero, so it would form until it had pushed the Fermi level back.", "Only the nearest neighbours are listed, so longer bonds may be left out. Where Y has a partly filled d shell, its levels are less sure, since r²SCAN misplaces such a shell. In such a compound of Bi, HSE06's gap may be too wide as well as too narrow, and the levels' depths err with it. The edges' error also passes into the formation energies of charged states, and of those with a shallow or localised carrier.", "The remaining notes are on the crystal's structure and ground state.", "Learned potentials relaxed some other structures of this formula and put them higher, and DFT didn't calculate them, so one may still be lower."]}, "run_times": {"this_property": ["Our DFT code, r²SCAN single point (22 atoms, 36 k-points): 11 s on 4 vCPUs (AMD EPYC).", "Our DFT code, HSE06 single point with band energies (22 atoms, 36 k-points, bands at 1 k-point): 3.3 min on 16 vCPUs (AMD EPYC).", "Our DFT code, r²SCAN single point with band energies (22 atoms, 75 k-points, bands at 4 k-points): 8 s on 16 vCPUs (AMD EPYC).", "Our DFT code, r²SCAN DFPT Γ-point phonons, permittivity and Born charges with their ground state (22 atoms, 60 k-points, further k-points of its own for the field's response): 93 s on 16 vCPUs (AMD EPYC).", "pydefect, finite-size charge corrections, 15 runs: 2 to 6 s each on 4 vCPUs, summing to 44 s.", "Its runs, timed or not, include those on the perfect crystal, and any on an element, but not those behind its hull of competing phases."]}}